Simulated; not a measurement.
{"film": "amorphous In–Ga oxide (In:Ga = 1:1)", "defect": "one added H", "method": "Plane-wave PAW DFT in VASP 6.6.1, with the potentials In_d, Ga_d_GW, Zn, O and H, at 450 eV, in a periodic amorphous cell of about 72 metal atoms, made self-consistent at the one k-point (¼, ¼, ¼). Each run begins with a rough one in PBEsol, which in a charged cell gives a BRMIX warning, as it starts from neutral atoms. Every run is a single point at a structure that r²SCAN relaxed in our DFT code, in a cell that a learned potential had quenched. A defect's structure is a minimum from a search about one site. It needn't be the lowest there, nor its charge the stable one. The cell has one defect for about 100 O, and a uniform background cancels any charge. Its O are matched to the perfect film's by the least movement, which also names any vacant site, and a distance from the defect is from the nearest of that site and its H. r²SCAN and LAK are meta-GGAs, and HSE06 is a screened hybrid. A shift is a core electron's binding energy, as XPS sees it, less its element's mean in the perfect cell. An initial-state shift has no hole, and is that of the depth of r²SCAN's 1s level, for the metals too. A shift with the hole comes from the cost in total energy of taking an electron from one atom's O 1s, In 3d, Ga 2p or Zn 2p shell and out of the cell, while the valence electrons relax, without spin, and the atoms and the other core electrons are held. That cost less the 1s level's depth is set against its mean over eight O, or two atoms of that metal, drawn at random from the perfect cell, and the difference is added to the initial-state shift. A defect's cell is aligned with the perfect one on the levels of the half of the atoms that lie furthest from the defect. The atoms described are any hydroxyl's O, the nearest metal to any H on metal and, where electrons are trapped, the nearby metal or pair of metals whose spheres gain most s electrons in r²SCAN. Beside an H, those must also match the metals that hold the electrons in our DFT code. If that leaves no O or no metal, the most changed one is added, which is that within 4 Å whose 1s level the defect moves most, up or down. In, Ga and Zn count as bonded to O within 2.65, 2.35 and 2.5 Å, and to H within 2.45, 2.2 and 2.25, and H to O within 1.3.", "film's_making": "The film is modelled by 8 cubic, periodic and stoichiometric cells of 180 atoms, with no surface and no hydrogen of their own. A learned potential cooled each from a melt, at 10 K/ps from 1,900 to 700 K, at no pressure. r²SCAN relaxed the cells to zero pressure, though a cube keeps a shear stress of about 1 GPa, and aged them: it put a vacancy (neutral, and +2) or a proton at each O, or a hydride beside each metal atom, relaxed, undid that and relaxed again, and kept any form that was over 0.04 eV lower with no O–O or metal–metal bond. A wider search can still find lower ones. A sputtered or ALD film isn't made so, and its structure may differ.", "known_errors": "An initial-state shift can have the wrong sign beside a defect: in our first 450 or so defects, r²SCAN's hole added 0.4 to 1.0 eV at a hydroxyl, and took 0.3 to 1.0 eV from a metal with trapped electrons, 0.2 ± 0.1 from a hydride's metal and 0.1 ± 0.2 from an O beside a vacancy. Beside a charged defect that was alone, with no free carriers, the shifts would be roughly 0.2 eV higher for each positive charge and lower for each negative one, which can be 100% of them, and that isn't added. The few drawn atoms leave the zero of the shifts with a hole unsure by about 0.04 eV, or 8% of a shift of 0.5 eV. In five defects' cells, a cutoff of 600 eV or four k-points moved r²SCAN's shifts by at most 0.01 eV, or 2% of their mean size. Between gases, such shifts were within about 5% of those of PySCF with all electrons, though each metal had only two or three gases. No larger cell was tried, and no second code has repeated a film.", "lab_check": "Against hydroxyls' measured O 1s shifts in eight crystalline hydroxides and oxyhydroxides, r²SCAN's were 14% (0.16 eV) off on average, mostly too small, which passes our bar of 25%. LAK's and HSE06's were 12% off. In amorphous InGaZnO₄, ZnGa₂O₄ and ZnAl₂O₄, seven separations of O 1s from a metal's line, less the same in that metal's own oxide, were 92% (0.23 eV) off in r²SCAN, which misses that bar, though the sources themselves scatter by 0.1 to 0.3 eV. The shifts of metal–metal bonds in GaSe and InSe had the right sign and were 33% too small, but are too few for a test. No shift at a vacancy or a hydride was checked.", "series": "XPS shifts: added H atoms in amorphous In–Ga oxide (In:Ga = 1:1)", "cell": {"name": "cell 4, site 108", "atoms_with_no_defect": "In36 Ga36 O108", "side_Å": 13.31, "film's_density_g/cm³": 6.02}, "charge": "+1", "hydrogen_is": "a hydroxyl", "atoms_within_4_Å_of_the_defect_or_described_below,_by_their_numbers_in_this_cell,_xyz_in_Å": "H 180: 0.00 0.00 0.00; O 120: 0.70 -0.48 -0.46; Ga 56: 1.64 -1.66 0.73; O 108: -0.65 2.38 0.03; O 177: -1.74 -1.83 -0.49; In 8: -0.35 -1.55 -2.08; O 152: -1.33 0.68 -2.25; Ga 64: -2.08 1.75 -0.92; O 146: 1.44 -0.84 2.35; In 9: 2.10 1.06 1.82; O 161: 2.12 2.14 -0.02; In 11: 2.72 0.64 -1.46; O 101: 0.25 -2.93 1.35; O 87: -3.19 0.69 0.04; Ga 53: 0.62 3.04 -1.09; O 148: 3.27 -0.36 0.31; O 106: 1.77 -0.58 -2.88; O 86: 0.32 1.87 2.87; Ga 50: -3.33 -1.00 -0.64; Ga 49: -1.48 -3.17 0.75; O 93: 1.54 2.19 -2.59; O 78: -1.16 -1.05 3.44; Ga 41: 0.28 -2.29 3.18; O 160: 2.64 -2.96 0.02; Ga 57: -0.59 0.64 3.90", "atoms": [{"line": "O 1s of atom 120", "is": "a hydroxyl's O", "neighbours_(and_how_many_O_each_metal_has)": "Ga at 1.92 Å (5 O), In at 2.21 Å (6 O), In at 2.52 Å (6 O); H at 0.969 Å", "from_the_defect_Å": 0.97, "in_the_perfect_film": "Ga at 1.83 Å (5 O), In at 2.09 Å (6 O), In at 2.24 Å (6 O)", "moved_from_there_Å": 0.17, "initial-state_shift_in_r²SCAN_eV": 1.31, "of_which_the_change_from_the_perfect_film_eV": 1.87, "shift_with_the_hole_eV": {"r²SCAN": 2.12, "LAK": 2.25, "HSE06": 2.13}}, {"line": "Ga 2p of atom 56", "is": "the most changed metal within 4 Å", "neighbours": "O at 1.79, 1.83, 1.92, 1.99 and 2.12 Å; nearest metal Ga at 2.88 Å", "from_the_defect_Å": 2.44, "in_the_perfect_film": "O at 1.80, 1.83, 1.85, 2.00 and 2.21 Å; nearest metal Ga at 2.88 Å", "moved_from_there_Å": 0.06, "initial-state_shift_in_r²SCAN_eV": 0.1, "of_which_the_change_from_the_perfect_film_eV": 0.51, "shift_with_the_hole_eV": {"r²SCAN": 0.14, "LAK": 0.14, "HSE06": 0.13}}], "other_atoms_within_4_Å": {"columns": "the atom (and its neighbours), its distance from the defect in Å, its initial-state shift in r²SCAN, and the change in that from the perfect film, in eV", "rows": ["O 108 (InGa2) 2.47 0.20 0.24", "O 177 (InGa2) 2.57 0.32 0.14", "In 8 (6 O) 2.62 0.37 0.43", "O 152 (In3Ga) 2.70 -0.04 0.15", "Ga 64 (4 O) 2.87 -0.25 0.14", "O 146 (InGa2) 2.88 -0.26 0.18", "In 9 (5 O) 2.97 0.15 0.17", "O 161 (In3Ga) 3.01 0.16 0.15", "In 11 (6 O) 3.16 0.54 0.39", "O 101 (Ga3) 3.24 0.19 0.08", "O 87 (InGa2) 3.26 -0.17 0.02", "Ga 53 (5 O) 3.29 0.23 0.13", "O 148 (In2Ga2) 3.30 0.27 0.42", "O 106 (In3Ga) 3.43 0.34 0.23", "O 86 (In3Ga) 3.45 0.10 -0.02", "Ga 50 (4 O) 3.54 -0.15 0.06", "Ga 49 (4 O) 3.58 0.04 0.07", "O 93 (In2Ga2) 3.72 1.13 0.14", "O 78 (InGa2) 3.78 0.12 0.02", "Ga 41 (5 O) 3.93 -0.27 0.05", "O 160 (InGa2) 3.96 0.04 0.15", "Ga 57 (4 O) 3.99 0.07 0.00"]}, "initial-state_shifts_in_r²SCAN_of_the_cell's_107_O_other_than_a_hydroxyl's": {"mean_change_from_the_perfect_film_of_the_13_within_4_Å_eV": 0.15, "greatest_eV": {"here": 1.13, "at_the_same_sites_in_the_perfect_film": 0.99}, "number_over_+0.8_eV": {"here": 1, "at_the_same_sites_in_the_perfect_film": 1}}, "rough_addition_to_the_shifts_beside_the_defect_if_it_were_alone,_with_no_background_or_free_carriers,_as_a_point_charge_in_the_film's_calculated_static_permittivity_eV": 0.2, "mean_seconds_for_one_hole_on_16_vCPUs,_with_the_last_two_starting_from_r²SCAN's_orbitals": {"the start in PBEsol": 338, "r²SCAN": 506, "LAK": 564, "HSE06": 3123}, "run_times": ["r²SCAN ground state, with core levels and field gradients, in VASP, 2 runs (180 to 181 atoms): 687 to 800 s each on 16 vCPUs (AMD EPYC, Intel Xeon).", "single points with a core hole in r²SCAN, then LAK, then HSE06, in VASP, 2 runs (181 atoms): 3,581 to 5,485 s each on 16 vCPUs (AMD EPYC, Intel Xeon).", "LAK ground state, with core levels and field gradients, in VASP (181 atoms): 977 s on 16 vCPUs (AMD EPYC).", "HSE06 ground state, with core levels and field gradients, in VASP (181 atoms): 4,308 s on 16 vCPUs (AMD EPYC)."]}